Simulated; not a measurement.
{"material": "amorphous As₁₅Si₉Te₅₆S₂₀", "family": "selector and phase-change alloys", "design": {"base": "Te", "second": "Si", "second_percent": 9, "third": "As", "third_percent": 15, "fourth": "S", "fourth_percent": 20}, "nominal_atomic_percent": {"As": 15.0, "S": 20.0, "Si": 9.0, "Te": 56.0}, "method": "One cell of this glass, which learned potentials quenched from the melt and DFT then relaxed. One cell's values scatter about the glass's. The melts were cooled under a load, which was chosen to bring six trial glasses near their measured densities. So fast a quench leaves more disorder than a real glass has, and the composition may really crystallise or unmix. VASP then calculated the cells in r²SCAN+rVV10 at one k-point, without spin. A cell counts as relaxed if no force is over 0.15 eV/Å. A learned potential proposes how the ions follow a strain or a field, and directions in which it slides are pinned. That can leave one cell's modulus a fifth too high. The moduli are Voigt's averages, an upper bound. Neighbours are counted within 0.4 Å of the sum of their covalent radii but not across four-membered rings, and their means are over the atoms. The mean bond length averages each kind of bond's median. The formation energy is from the elements' crystals and molecules, whose runs had their own cutoff and k-meshes, with no correction. The electrons' responses are plain r²SCAN's. The spectrum is of independent electrons on a finer mesh, with the empty bands raised by HSE06's shift. Tauc's line is fitted where α is 100,000 to 400,000 per cm. The index is at 1550 nm, from that spectrum alone. The index leaves out the defects' absorption, below the Tauc gap or under 0.25 eV in r²SCAN. A nearly gapless cell's index can be a fifth from the others'.", "check_against_measurements": {"summary": "Against measurements on chalcogenide films and glasses, this method's mean error, and its root-mean-square error in a change, were: density 3% low and 4% (32 cases, and 1 with no value); Young's modulus 14% low and 20% (32 cases); index 7% high and 11% (18 cases); dielectric constant κ 4% high and 24% (8 cases, and 2 with no value); Tauc gap 22% low and 29% (27 cases). Over amorphous materials of all sorts, they were 1% high and 2% for 50 bond lengths, and 1% high and 13% for 53 coordination numbers. Between like materials the Tauc gap did no better than predicting no change. There were too few cases to judge dielectric constant κ. No formation energy or thermal conductivity was compared.", "properties": {"density": {"bar": "met", "least_change_taken_as_resolved": "10%"}, "Young's modulus": {"bar": "missed, with an error in a change of 20%, against a bar of 13% and 44% for predicting no change", "least_change_taken_as_resolved": "22%"}, "refractive index": {"bar": "missed, with an error in a change of 11%, against a bar of 3.5% and 22% for predicting no change", "least_change_taken_as_resolved": "13%"}, "mean bond length": {"bar": "missed, with an error in a change of 2.7% among films, against a bar of 2% and 22% for predicting no change", "least_change_taken_as_resolved": "4%"}, "mean coordination number": {"bar": "missed, with an error in a change of 13% (15% among films), against a bar of 10% and 69% for predicting no change", "least_change_taken_as_resolved": "17%"}}, "failed": {"Tauc gap, between like materials": "an error in a change of 29%, against a bar of 9% and 24% for predicting no change"}}, "atoms_in_the_cell": {"As": 14, "S": 20, "Si": 9, "Te": 55}, "density_g_per_cm3": 4.752, "youngs_modulus_gpa": 23.481, "mean_coordination": 2.531, "mean_bond_length_angstrom": 2.591, "formation_energy_ev_per_atom": -0.069, "bulk_modulus_gpa": 17.222, "shear_modulus_gpa": 9.224, "failures": [], "structure_from_the_learned_potential": {"cubic_cell_side_angstrom": 14.667, "positions_angstrom": {"As": [[10.52, 5.331, 2.702], [7.033, 9.488, 7.309], [12.872, 8.401, 12.423], [1.539, 9.269, 0.165], [10.335, 11.295, 6.119], [3.865, 6.011, 0.162], [4.976, 12.301, 7.751], [7.387, 7.446, 3.442], [13.945, 2.789, 3.468], [13.621, 11.366, 10.268], [8.143, 12.509, 13.191], [4.624, 2.373, 1.3], [0.523, 12.101, 8.346], [4.823, 2.619, 12.311]], "S": [[1.418, 12.437, 1.351], [1.583, 11.003, 4.581], [7.507, 2.062, 3.021], [4.504, 7.671, 1.561], [0.185, 9.224, 1.994], [7.071, 3.186, 6.017], [3.426, 13.344, 6.47], [6.673, 14.229, 5.298], [10.013, 4.23, 4.642], [0.917, 14.144, 4.328], [4.196, 13.085, 3.087], [2.626, 6.534, 8.891], [13.067, 11.891, 3.32], [4.837, 4.14, 8.63], [12.554, 1.676, 2.21], [13.259, 11.451, 14.565], [4.23, 1.601, 4.67], [7.157, 5.243, 2.853], [13.505, 12.194, 6.66], [0.67, 11.016, 11.759]], "Si": [[3.518, 5.293, 7.362], [6.366, 1.61, 4.767], [14.325, 11.252, 1.733], [4.02, 5.466, 10.125], [14.384, 10.013, 13.388], [2.133, 12.668, 3.348], [14.555, 12.299, 4.851], [7.995, 3.812, 4.176], [4.576, 14.159, 4.909]], "Te": [[9.851, 3.387, 0.401], [1.323, 9.598, 8.161], [12.582, 5.847, 9.995], [3.439, 12.553, 9.907], [9.621, 1.188, 13.418], [1.615, 1.237, 7.854], [4.671, 6.47, 5.509], [7.554, 11.125, 1.254], [13.814, 1.172, 14.574], [4.504, 9.867, 6.775], [13.922, 3.785, 13.622], [8.82, 13.462, 2.313], [6.237, 3.687, 14.296], [10.943, 0.241, 4.586], [2.968, 4.278, 1.952], [13.455, 8.438, 8.27], [7.808, 0.824, 9.831], [12.605, 13.604, 11.217], [1.243, 6.748, 5.131], [12.007, 7.314, 14.635], [7.222, 6.921, 6.771], [10.209, 2.103, 8.869], [6.629, 11.3, 11.461], [9.989, 7.853, 3.603], [13.136, 1.65, 5.809], [9.068, 8.26, 11.533], [0.068, 6.517, 11.797], [6.853, 8.021, 0.817], [7.934, 10.63, 5.118], [1.27, 6.696, 14.66], [12.091, 3.353, 11.563], [10.37, 10.329, 12.727], [2.737, 4.178, 11.833], [6.689, 0.044, 13.715], [10.221, 7.739, 7.542], [3.62, 0.656, 9.644], [5.63, 7.104, 11.16], [7.683, 4.566, 11.402], [14.2, 2.196, 9.711], [10.126, 10.289, 8.534], [4.832, 10.243, 13.343], [3.111, 1.372, 13.975], [9.027, 4.609, 8.992], [9.943, 13.781, 6.898], [4.063, 13.42, 13.723], [13.244, 7.178, 5.694], [9.736, 5.924, 13.196], [9.091, 13.185, 10.573], [12.758, 3.872, 7.698], [13.124, 5.369, 3.064], [10.717, 13.85, 0.409], [3.449, 9.012, 11.301], [0.308, 0.211, 11.849], [1.636, 4.125, 6.159], [9.939, 9.425, 0.8]]}}, "structure_relaxed_by_dft": {"cubic_cell_side_angstrom": 14.63, "positions_angstrom": {"As": [[10.55, 5.265, 2.602], [7.007, 9.379, 7.158], [12.955, 8.466, 12.426], [1.579, 9.376, 0.315], [10.42, 11.039, 6.078], [3.818, 5.976, 0.229], [4.986, 12.165, 7.664], [7.475, 7.432, 3.502], [13.851, 2.632, 3.464], [13.654, 11.347, 10.345], [8.103, 12.41, 13.066], [4.437, 2.234, 1.238], [0.58, 12.207, 8.497], [4.719, 2.559, 12.217]], "S": [[1.32, 12.538, 1.48], [1.58, 11.087, 4.726], [7.452, 2.054, 2.982], [4.523, 7.588, 1.66], [0.233, 9.288, 2.156], [7.322, 3.073, 6.06], [3.453, 13.412, 6.563], [6.683, 14.161, 5.303], [10.138, 4.089, 4.506], [0.87, 14.215, 4.465], [4.132, 13.17, 3.146], [2.692, 6.56, 8.768], [12.992, 11.898, 3.511], [4.783, 4.064, 8.63], [12.379, 1.599, 2.223], [13.155, 11.43, 0.059], [4.3, 1.693, 4.784], [7.216, 5.218, 2.911], [13.482, 12.26, 6.839], [0.7, 11.207, 11.914]], "Si": [[3.498, 5.185, 7.317], [6.437, 1.597, 4.805], [14.246, 11.293, 1.896], [4.012, 5.477, 10.069], [14.376, 10.099, 13.488], [2.078, 12.75, 3.466], [14.506, 12.36, 5.002], [8.084, 3.739, 4.161], [4.581, 14.207, 4.971]], "Te": [[9.704, 3.383, 0.373], [1.343, 9.675, 8.289], [12.924, 6.522, 9.627], [3.53, 12.463, 9.918], [9.479, 1.231, 13.265], [1.441, 1.307, 8.029], [4.673, 6.015, 5.308], [7.493, 11.07, 1.144], [13.584, 1.267, 14.513], [4.491, 9.761, 6.616], [13.665, 3.922, 13.75], [8.596, 13.455, 2.206], [6.087, 3.525, 14.273], [10.792, 0.24, 4.707], [2.861, 4.202, 1.951], [13.439, 8.696, 7.727], [7.816, 0.782, 9.873], [12.414, 13.526, 11.164], [1.406, 6.726, 5.003], [12.107, 7.28, 14.625], [7.179, 6.8, 6.653], [10.43, 1.605, 9.185], [6.686, 11.092, 11.333], [10.09, 7.742, 3.559], [12.893, 1.806, 5.83], [9.332, 8.144, 11.365], [0.349, 6.819, 11.732], [6.825, 7.89, 0.82], [8.028, 10.484, 4.995], [1.255, 6.806, 0.015], [11.9, 4.09, 11.612], [10.4, 10.301, 12.698], [2.666, 4.241, 11.808], [6.433, 14.451, 13.385], [10.026, 7.352, 7.702], [3.559, 0.649, 9.678], [5.754, 7.113, 10.956], [7.75, 4.547, 11.312], [13.894, 2.375, 9.704], [10.056, 10.007, 8.51], [4.786, 10.165, 13.321], [2.985, 1.28, 13.793], [9.644, 4.329, 9.166], [9.884, 13.498, 6.895], [3.912, 13.046, 13.585], [13.323, 7.166, 5.191], [9.694, 5.832, 13.222], [8.881, 12.89, 10.327], [12.711, 4.333, 7.712], [13.193, 5.258, 2.859], [10.553, 13.961, 0.38], [3.589, 9.048, 11.057], [0.06, 0.345, 11.776], [1.512, 4.094, 6.17], [9.902, 9.418, 0.733]]}}, "run_times": ["melt and quench on a learned NEP in LAMMPS, and an anneal on PET-MAD-S 1.6, 6 runs (98 to 102 atoms): 659 to 704 s each on 4 vCPUs (Intel Xeon).", "r²SCAN+rVV10 relaxation in VASP, 6 runs (98 to 102 atoms): 894 to 3,464 s each on 16 vCPUs (AMD EPYC, Intel Xeon).", "r²SCAN response to a field in VASP, 2 runs (98 to 102 atoms): 5,247 to 5,394 s each on 16 vCPUs (AMD EPYC).", "r²SCAN+rVV10 force constants in VASP (98 atoms): 675 s on 16 vCPUs (AMD EPYC).", "r²SCAN+rVV10 elastic constants in VASP, 6 runs (98 to 102 atoms): 613 to 2,378 s each on 16 vCPUs (AMD EPYC).", "HSE06 levels in VASP, 4 runs (98 to 102 atoms): 206 to 317 s each on 16 vCPUs (AMD EPYC).", "r²SCAN optical spectrum in VASP, 4 runs (98 to 102 atoms): 473 to 929 s each on 16 vCPUs (AMD EPYC, Intel Xeon).", "r²SCAN response to a field in VASP, with no result, 2 runs: 59 to 9,045 s each on 16 vCPUs (AMD EPYC)."]}